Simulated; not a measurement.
{"formula": "WCrMnGa", "space_group": "F-43m", "property": "relaxed structure and formation energy", "method": {"name": "r²SCAN", "program": "dft", "known_error": "On magnetic metals in our tests, it missed measured formation enthalpies by 0.08 eV per atom and volumes by 2% on average. Its competing phases and elements may have used any of our builds. Put on one zero, their energies agreed within 0.13 meV per atom in nine of ten, but about one magnetic run in fifty ended in another state."}, "notes": ["A learned potential took the relaxation's first steps, and DFT finished it. No distortion of lower symmetry was looked for, except any that an order of spins or orbitals brings, so the crystal may be unstable against one.", "The values with spin–orbit coupling rest on a further run, with no atom moved and the spins started along c. All the others leave it out.", "The hull is built from a list of measured and predicted phases of these elements, in the same method. Most of those were relaxed by a learned potential and then loosely by DFT, which in a few left the potential's cell as it was.", "In our tests the cohesive energies of 22 transition metals missed by 0.4 eV per atom on average, and a compound carries its elements' errors in proportion.", "The states at the Fermi level are averaged over about 0.1 eV.", "Our list of phases has no other structure of this formula, so none was compared.", "r²SCAN puts the magnetic metals Cr, Fe and Co too low in energy beside many of their compounds, so one that has been made can seem unstable, most of all where that element is among its competing phases. In our tests, the formation energies of CoSb, Co₂P, Zr₂Co, HfCo₂, FeGe, FeSi and Cr₃Si lay about 0.1 to 0.2 eV per atom above measured ones, but those of Pt's alloys with Cr or Fe (CrPt₃, FePt, FePt₃ and Fe₃Pt) lay about as far below.", "r²SCAN can give a metal moments that are too large, or that the real one lacks, and can choose the wrong order."], "structure": {"cell": {"a": 5.934}, "sites": [["W", "4a", 0, 0, 0], ["Cr", "4c", 0.25, 0.25, 0.25], ["Mn", "4d", 0.75, 0.75, 0.75], ["Ga", "4b", 0.5, 0.5, 0.5]], "relaxed_in": "r²SCAN", "before_relaxation": {"source": "a calculated one from the Open Quantum Materials Database", "space_group": "F-43m", "cell": {"a": 5.959}, "sites": [["W", "4a", 0, 0, 0], ["Cr", "4c", 0.25, 0.25, 0.25], ["Mn", "4d", 0.75, 0.75, 0.75], ["Ga", "4b", 0.5, 0.5, 0.5]]}}, "values": {"formation_energy_eV_per_atom": 0.089, "energy_above_hull_meV_per_atom": 207, "cohesive_energy_eV_per_atom": 4.29, "band_gap_eV": 0.0, "states_at_fermi_level_per_eV_per_atom": 0.77, "unenhanced_sommerfeld_coefficient_mJ_per_K2_per_mol_of_atoms": 1.81, "density_g_per_cm3": 11.46, "volume_Å3_per_atom": 13.06, "magnetic_order": "ferrimagnetic", "kind_of_order_is_decided_in_this_method": true, "net_moment_μB_per_formula_unit": 2.0, "formation_energy_with_spin_orbit_eV_per_atom": 0.098, "band_gap_with_spin_orbit_eV": 0.0, "states_at_fermi_level_with_spin_orbit_per_eV_per_atom": 0.76, "dimensions_of_bonding": 3, "is_polar": false, "nearest_neighbours_Å": {"Cr–Ga": 2.57, "W–Cr": 2.57, "W–Mn": 2.57}, "neighbours": {"W": "4 Mn at 2.57 Å, 4 Cr at 2.57 Å and 6 Ga at 2.97 Å", "Cr": "4 W at 2.57 Å, 4 Ga at 2.57 Å and 6 Mn at 2.97 Å", "Mn": "4 W at 2.57 Å, 4 Ga at 2.57 Å and 6 Cr at 2.97 Å", "Ga": "4 Cr at 2.57 Å, 4 Mn at 2.57 Å and 6 W at 2.97 Å"}, "lowest_mixture_of_other_formulas": [{"formula": "MnGa", "space_group": "P4/mmm", "share_of_atoms": 0.5, "formation_energy_eV_per_atom": -0.236, "structure_is_from": "the Materials Project"}, {"formula": "Cr", "share_of_atoms": 0.25}, {"formula": "W", "share_of_atoms": 0.25}], "energy_above_that_mixture_meV_per_atom": 207}, "notes_on_the_results": {"notes": ["The formation energy is relative to bcc W, antiferromagnetic bcc Cr, antiferromagnetic δ-Mn (lower in r²SCAN than its usual form) and α-Ga."]}, "run_times": {"relaxation_and_ground_state": ["The learned potential PET-OMat, first guess at the structure, which DFT may not use (4 atoms): 9 s on 4 vCPUs (AMD EPYC).", "r²SCAN single point, 2 runs (4 atoms, spin-polarised): 6 s (6×6×6 k-mesh) and 11 s (8×8×8 k-mesh, light settings) on 4 vCPUs.", "r²SCAN relaxation, 3 runs (4 atoms, 9×9×9 k-mesh, spin-polarised): from 5 s to 11 s (both of those: 2 steps) on 4 vCPUs (AMD EPYC), summing to 23 s.", "r²SCAN relaxation, 4 runs (spin-polarised): from 12 s (4 atoms, 16×16×16 k-mesh, 4 steps) to 18 s (8 atoms, 392 k-points, 6 steps) on 16 vCPUs, summing to 57 s.", "r²SCAN single point, 15 runs (light settings): from 4 s (4 atoms, 9×9×9 k-mesh, spin-polarised) to 29 s (8 atoms, 432 k-points, spin-polarised) on 4 vCPUs, summing to 2.6 min.", "r²SCAN single point with band energies, 2 runs (4 atoms, 16×16×16 k-mesh, spin-polarised): 11 s (bands at 5 k-points) and 25 s (bands at 145 k-points) on 4 vCPUs (AMD EPYC).", "r²SCAN single point with density of states (4 atoms, 14×14×14 k-mesh, spin-polarised): 13 s on 4 vCPUs (AMD EPYC).", "r²SCAN+SOC single point with density of states (4 atoms, 14×14×14 k-mesh): 34 s on 16 vCPUs (Intel Xeon).", "Together these used 41 vCPU-minutes."]}}